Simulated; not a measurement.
{"formula": "Y5Ga2Sn2", "space_group": "Cmce", "property": "Mössbauer parameters", "of": {"nucleus": "119Sn"}, "method": {"name": "r²SCAN", "program": "dft", "known_error": "In our tests its isomer shifts missed 27 measured ones by 0.12 mm/s on average, and its splittings were typically a quarter off, and too large for tin(II)."}, "notes": ["The parameters are for atoms at rest. Velocities are for the γ ray of 23.87 keV. The splitting has the sign of eQVzz, for the excited level's tabulated quadrupole moment Q of −132 mb (Stone, IAEA, INDC(NDS)-0833, 2021).", "The isomer shift is against CaSnO₃ or SnO₂, from the density at the nucleus by a straight line that is fitted to the measured shifts of 27 sites. How well it ranks similar crystals hasn't been tested.", "Spin–orbit coupling is left out, which can move the gradients at and beside Sn. In our tests it moved some heavy elements' by next to nothing, and Bi's in Bi₂Se₃ by over half."], "values": {"sites": {"Sn": {"isomer_shift_mm_per_s": 1.92, "quadrupole_splitting_mm_per_s": -1.12, "Vzz_1e21_V_per_m2": 13.5, "asymmetry": 0.09, "Vzz_axis": "at 88° to its shortest bond (to Y)"}}}, "structure": {"cell": {"a": 15.46, "b": 7.97, "c": 7.856}, "sites": [["Y", "4a", 0, 0, 0], ["Y", "16g", 0.1331, 0.1756, 0.327], ["Ga", "8f", 0, 0.1192, 0.6201], ["Sn", "8d", 0.209, 0, 0]], "relaxed_in": "r²SCAN", "starting_structure": "a calculated one from the Alexandria database"}, "ground_state": {"method": "r²SCAN", "program": "dft", "energy_above_hull_meV_per_atom": 55, "magnetic_order": "none"}, "notes_on_the_results": {"notes": ["By Löwdin's projections, Sn's valence shell holds 1.39 s and 3.26 p electrons, of which the p orbital along the axis of Vzz holds 0.99 electrons, and the two across it 1.13 each on average. These counts move charge from anions to cations, so they compare only between sites with like neighbours, and to about 0.03 electron. In our tests an imbalance of under 0.2 electron followed the gradient poorly. In a few test crystals an s electron was worth about +3.6 mm/s of shift, and a p electron −0.4."]}, "run_times": {"this_property": ["r²SCAN single point with electric field gradients, 2 runs (18 atoms): 18 s (200 k-points) and 50 s (448 k-points) on 16 vCPUs (Intel Xeon).", "r²SCAN single point (18 atoms, 200 k-points): 38 s on 16 vCPUs (Intel Xeon).", "Together these used 28 vCPU-minutes."]}}